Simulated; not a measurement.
{"material": "amorphous Si₆₃Ba₂₂Al₁₅ oxynitride with 19% N", "family": "silicate glasses and oxynitrides", "design": {"base": "Si", "second": "Al", "second_percent": 15, "third": "Ba", "third_percent": 22, "fourth": null, "fourth_percent": 0, "nitrogen": 19}, "nominal_atomic_percent": {"Al": 5.87, "Ba": 8.6, "N": 11.57, "O": 49.32, "Si": 24.64}, "method": "One cell of this glass, which learned potentials quenched from the melt and DFT then relaxed. One cell's values scatter about the glass's. Springs kept the hot anions from pairing. So fast a quench leaves more disorder than a real glass has, and the composition may really crystallise or unmix. VASP then calculated the cells in r²SCAN+rVV10 at one k-point, without spin. A cell counts as relaxed if no force is over 0.15 eV/Å. A learned potential proposes how the ions follow a strain or a field, and directions in which it slides are pinned. That can leave one cell's modulus a fifth too high. The moduli are Voigt's averages, an upper bound. Neighbours are counted within 1.32 times the cation's usual distance to its three nearest anions, and their means are over the cations. The mean bond length averages each kind of bond's median. The formation energy is from the elements' crystals and molecules, whose runs had their own cutoff and k-meshes, with no correction. The electrons' responses are plain r²SCAN's. The spectrum is of independent electrons on a finer mesh, with the empty bands raised by HSE06's shift. Tauc's line is fitted where α is 30,000 to 200,000 per cm, and no gap is given where it ends well below the cells' lowest transitions. The index is at 633 nm, from ε∞ in a finite field, with that spectrum's dispersion.", "check_against_measurements": {"summary": "Against measurements on dense films and bulk glasses of oxides and oxynitrides, this method's mean error, and its root-mean-square error in a change, were: density 1% low and 5% (45 cases); Young's modulus 18% low and 21% (29 cases); index 1% high and 3% (34 cases); dielectric constant κ 3% low and 37% (76 cases); Tauc gap 13% low and 23% (31 cases, and 1 with no value). Over amorphous materials of all sorts, they were 1% high and 2% for 50 bond lengths, and 1% high and 13% for 53 coordination numbers. No formation energy or thermal conductivity was compared.", "properties": {"density": {"bar": "met", "least_change_taken_as_resolved": "12%"}, "Young's modulus": {"bar": "missed, with an error in a change of 21% (23% among films), against a bar of 11% and 64% for predicting no change", "least_change_taken_as_resolved": "26%"}, "refractive index": {"bar": "missed, with an error in a change of 4.1% among films, against a bar of 3.5% and 19% for predicting no change", "least_change_taken_as_resolved": "7%"}, "dielectric constant κ": {"bar": "missed, with an error in a change of 37% (45% among films), against a bar of 15% and 90% for predicting no change", "least_change_taken_as_resolved": "45%"}, "Tauc gap": {"bar": "missed, with an error in a change of 23%, against a bar of 9% and 39% for predicting no change", "least_change_taken_as_resolved": "26%"}, "mean bond length": {"bar": "missed, with an error in a change of 2.7% among films, against a bar of 2% and 22% for predicting no change", "least_change_taken_as_resolved": "4%"}, "mean coordination number": {"bar": "missed, with an error in a change of 13% (15% among films), against a bar of 10% and 69% for predicting no change", "least_change_taken_as_resolved": "17%"}}}, "atoms_in_the_cell": {"Al": 6, "Ba": 9, "N": 12, "O": 52, "Si": 26}, "density_g_per_cm3": 3.397, "youngs_modulus_gpa": 80.415, "mean_coordination": 4.829, "mean_bond_length_angstrom": 2.09, "formation_energy_ev_per_atom": -2.723, "static_dielectric_constant": 8.783, "refractive_index": 1.675, "tauc_gap_ev": 5.187, "bulk_modulus_gpa": 67.976, "shear_modulus_gpa": 30.861, "electronic_dielectric_constant": 2.75, "hse06_gap_between_levels_at_gamma_ev": 4.124, "failures": [], "structure_from_the_learned_potential": {"cubic_cell_side_angstrom": 11.54, "positions_angstrom": {"Al": [[9.151, 10.051, 4.106], [3.378, 6.877, 6.786], [11.018, 8.329, 5.748], [0.965, 10.897, 7.269], [2.691, 2.883, 1.829], [9.237, 2.205, 8.69]], "Ba": [[3.776, 6.619, 3.516], [5.013, 1.569, 4.899], [9.528, 5.396, 11.498], [3.979, 10.062, 8.413], [4.408, 4.818, 10.009], [4.711, 0.62, 11.297], [6.559, 7.443, 0.98], [10.87, 6.767, 2.872], [9.576, 4.604, 6.02]], "N": [[6.903, 3.12, 3.135], [7.27, 4.542, 10.375], [8.458, 10.618, 11.18], [0.329, 4.695, 4.536], [8.611, 0.453, 8.37], [11.459, 2.009, 5.073], [4.868, 3.875, 6.382], [1.277, 10.016, 8.714], [5.65, 3.056, 0.472], [5.82, 5.315, 2.478], [2.678, 5.499, 5.846], [0.346, 5.449, 7.298]], "O": [[5.342, 8.488, 2.864], [2.431, 2.917, 5.314], [10.041, 8.587, 4.347], [2.472, 9.599, 3.958], [8.574, 5.492, 3.057], [8.26, 3.52, 8.091], [11.082, 9.65, 10.993], [0.657, 7.179, 5.14], [6.616, 5.457, 7.831], [0.67, 9.627, 5.954], [8.394, 9.879, 2.495], [10.8, 0.101, 6.88], [8.954, 1.377, 5.7], [10.047, 7.708, 7.041], [6.961, 5.172, 5.138], [3.773, 10.339, 1.817], [1.99, 8.348, 1.841], [1.146, 6.27, 0.7], [1.2, 2.33, 9.84], [1.588, 5.162, 9.918], [10.58, 2.647, 7.616], [6.247, 10.91, 9.52], [7.384, 1.624, 10.406], [3.763, 6.879, 0.368], [9.186, 7.961, 0.373], [2.592, 6.814, 8.356], [2.684, 3.448, 7.896], [1.187, 10.947, 2.089], [1.281, 1.273, 7.458], [8.991, 6.004, 8.834], [8.381, 3.144, 0.862], [1.9, 8.409, 10.748], [4.169, 3.071, 2.729], [2.627, 10.996, 6.309], [5.521, 11.092, 3.717], [3.192, 8.477, 6.157], [1.825, 10.926, 11.143], [5.057, 6.664, 6.332], [10.039, 2.553, 10.201], [10.157, 11.444, 3.827], [0.125, 3.862, 0.147], [2.572, 1.389, 0.969], [11.382, 7.002, 9.338], [2.706, 4.123, 0.556], [8.584, 10.367, 5.837], [0.005, 1.204, 0.386], [7.833, 0.822, 1.798], [9.275, 8.614, 9.385], [3.478, 1.146, 9.014], [1.346, 2.832, 2.874], [9.474, 2.406, 3.241], [6.233, 10.359, 1.204]], "Si": [[1.417, 4.839, 11.484], [1.023, 3.183, 4.398], [9.51, 9.199, 10.917], [7.155, 3.072, 11.24], [3.201, 3.961, 6.364], [1.092, 6.12, 8.618], [8.158, 2.333, 2.284], [11.475, 2.42, 10.854], [7.675, 0.027, 9.798], [2.305, 7.498, 0.45], [2.277, 9.626, 5.539], [9.047, 0.048, 6.757], [11.408, 1.667, 6.716], [1.341, 0.374, 0.781], [1.02, 9.739, 10.282], [5.56, 3.652, 2.062], [0.978, 5.671, 5.755], [7.844, 10.808, 1.296], [5.831, 5.232, 6.376], [5.267, 10.057, 2.572], [7.758, 4.863, 8.812], [10.016, 1.369, 4.377], [2.242, 2.037, 8.607], [9.952, 7.361, 8.591], [2.335, 9.856, 2.388], [7.145, 4.887, 3.482]]}}, "structure_relaxed_by_dft": {"cubic_cell_side_angstrom": 11.521, "positions_angstrom": {"Al": [[9.11, 10.031, 4.107], [3.361, 6.87, 6.788], [10.993, 8.332, 5.729], [0.965, 10.896, 7.237], [2.693, 2.859, 1.831], [9.195, 2.207, 8.694]], "Ba": [[3.743, 6.601, 3.513], [4.971, 1.597, 4.887], [9.573, 5.382, 11.416], [3.972, 10.055, 8.397], [4.408, 4.832, 9.989], [4.709, 0.625, 11.285], [6.64, 7.437, 1.074], [10.824, 6.808, 2.822], [9.543, 4.55, 5.963]], "N": [[6.899, 3.124, 3.136], [7.283, 4.541, 10.356], [8.456, 10.588, 11.185], [0.322, 4.702, 4.502], [8.594, 0.446, 8.361], [11.432, 2.016, 5.071], [4.842, 3.879, 6.369], [1.284, 9.992, 8.669], [5.661, 3.051, 0.478], [5.8, 5.314, 2.485], [2.654, 5.505, 5.832], [0.316, 5.457, 7.269]], "O": [[5.303, 8.478, 2.863], [2.41, 2.928, 5.305], [10.005, 8.573, 4.335], [2.46, 9.535, 3.942], [8.554, 5.515, 3.065], [8.205, 3.495, 8.054], [11.082, 9.653, 10.961], [0.644, 7.184, 5.115], [6.571, 5.458, 7.836], [0.651, 9.64, 5.918], [8.355, 9.85, 2.505], [10.783, 0.11, 6.874], [8.939, 1.376, 5.694], [10.042, 7.772, 7.052], [6.95, 5.16, 5.145], [3.769, 10.363, 1.839], [2.046, 8.306, 1.81], [1.172, 6.241, 0.688], [1.2, 2.311, 9.834], [1.552, 5.112, 9.894], [10.548, 2.649, 7.625], [6.237, 10.892, 9.532], [7.41, 1.634, 10.383], [3.79, 6.85, 0.277], [9.255, 7.948, 0.443], [2.584, 6.769, 8.362], [2.656, 3.461, 7.887], [1.16, 10.876, 2.064], [1.278, 1.276, 7.447], [8.975, 5.982, 8.767], [8.389, 3.16, 0.866], [1.895, 8.378, 10.699], [4.167, 3.062, 2.729], [2.623, 10.996, 6.271], [5.548, 11.074, 3.738], [3.153, 8.47, 6.18], [1.859, 10.887, 11.108], [5.033, 6.664, 6.311], [10.019, 2.578, 10.19], [10.119, 11.421, 3.814], [0.145, 3.819, 0.185], [2.56, 1.362, 0.983], [11.345, 6.968, 9.35], [2.728, 4.086, 0.544], [8.57, 10.344, 5.837], [11.511, 1.153, 0.367], [7.825, 0.832, 1.799], [9.228, 8.56, 9.425], [3.483, 1.157, 8.995], [1.339, 2.809, 2.863], [9.474, 2.419, 3.24], [6.218, 10.354, 1.213]], "Si": [[1.43, 4.799, 11.465], [1.01, 3.184, 4.381], [9.515, 9.183, 10.935], [7.161, 3.075, 11.228], [3.177, 3.972, 6.357], [1.071, 6.091, 8.605], [8.153, 2.345, 2.285], [11.452, 2.396, 10.845], [7.676, 0.021, 9.798], [2.328, 7.466, 0.408], [2.261, 9.612, 5.521], [9.04, 0.047, 6.754], [11.384, 1.684, 6.716], [1.339, 0.34, 0.768], [1.033, 9.718, 10.238], [5.555, 3.655, 2.062], [0.956, 5.676, 5.729], [7.831, 10.797, 1.306], [5.809, 5.235, 6.369], [5.26, 10.052, 2.583], [7.735, 4.85, 8.782], [9.999, 1.369, 4.368], [2.237, 2.044, 8.594], [9.929, 7.352, 8.58], [2.341, 9.817, 2.374], [7.125, 4.887, 3.484]]}}, "run_times": ["melt and quench on the learned potential PET-MAD-S 1.6 (with VASP's single points, to correct its pressure), 6 runs (102 to 105 atoms): 5,887 to 6,393 s each on 4 vCPUs (AMD EPYC).", "r²SCAN+rVV10 relaxation in VASP, 6 runs (102 to 105 atoms): 306 to 1,103 s each on 16 vCPUs (AMD EPYC, Intel Xeon).", "r²SCAN response to a field in VASP, 4 runs (102 to 105 atoms): 1,110 to 2,342 s each on 16 vCPUs (AMD EPYC).", "r²SCAN+rVV10 force constants in VASP, 4 runs (102 to 105 atoms): 441 to 1,189 s each on 16 vCPUs (AMD EPYC).", "r²SCAN+rVV10 elastic constants in VASP, 6 runs (102 to 105 atoms): 687 to 1,644 s each on 16 vCPUs (AMD EPYC).", "HSE06 levels in VASP, 4 runs (102 to 105 atoms): 150 to 221 s each on 16 vCPUs (AMD EPYC).", "r²SCAN optical spectrum in VASP, 4 runs (102 to 105 atoms): 616 to 788 s each on 16 vCPUs (AMD EPYC)."]}